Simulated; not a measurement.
{"formula": "CeNi2Al3", "space_group": "P6/mmm", "property": "sound speeds, the Debye temperature, and rough estimates of the thermal conductivity", "method": {"name": "Christoffel's equation for sound, starting from the crystal as relaxed in vdW-DF3-opt2", "program": "VASP 6.6.1", "run_in": "vdW-DF3-opt2", "by_quantity": ["Debye temperature, longitudinal speed of sound, transverse speed of sound: vdW-DF3-opt2, from the elastic constants"], "in_general": "The elastic constants, from strained cells in the ground state's own method, give the speeds and the Debye temperature. Cahill's model gives the conductivity of a glass, and Slack's formula a rough one for the crystal, with no scattering calculated and the anharmonicity guessed from Poisson's ratio. In our test on 51 measured crystals, with r²SCAN's elastic constants, Slack's was typically off by a factor of 2.6, either way. The ground state's own program gives the stresses. Our own scripts fit the elastic constants to them, and apply the published formulas."}, "values": {"longitudinal_sound_speed_of_a_polycrystal_in_km/s": 5.98, "shear_sound_speed_of_a_polycrystal_in_km/s": 3.53, "Debye_mean_of_the_sound_speeds_in_km/s": 3.91, "highest_sound_speed_in_any_direction_in_km/s": 6.13, "lowest_sound_speed_in_any_direction_in_km/s": 3.38, "acoustic_impedance_of_a_polycrystal_in_MRayl": 34.9, "Debye_temperature_from_the_elastic_constants_in_K": 461, "least_lattice_thermal_conductivity_at_300_K_by_Cahill's_model_in_W/(m_K)": 0.99, "lattice_thermal_conductivity_at_300_K_by_Slack's_formula_in_W/(m_K)": null}, "structure": {"cell": {"a": 5.264, "c": 4.018}, "sites": [["Ce", "1a", 0, 0, 0], ["Ni", "2c", "1/3", "2/3", 0], ["Al", "3g", 0.5, 0, 0.5]], "relaxed_in": "vdW-DF3-opt2", "starting_structure": "a calculated one from the Materials Project"}, "notes_on_the_results": {"notes": ["Sound, from the elastic constants by VASP's vdW-DF3-opt2: in a polycrystal 5.98 km/s lengthwise and 3.53 in shear, from a bulk modulus of 112 GPa, a shear modulus of 72.6 GPa and a density of 5.83 g/cm³. Its acoustic impedance is 34.9 MRayl.", "The three waves' speeds in km/s are 5.81, 3.75 and 3.38 along a; 6.01, 3.75 and 3.75 along c. Over all directions they range from 3.38 to 6.13.", "Debye temperature: 461 K, from a mean speed of 3.91 km/s, which is over the single crystal's directions and weights the slowest waves most.", "Cahill's model gives 0.99 W/(m K) at 300 K for the conductivity that its lattice would have as a glass, which is roughly the least that it could have.", "In vdW-DF3-opt2 it is a metal, whose electrons carry and scatter heat, so Slack's estimate is left out."]}, "run_times": {"this_calculation": ["The learned potential PET-OMat, finite-difference Hessian to precondition DFT's relaxation, 4 runs (6 atoms): 1 to 26 s each on 4 vCPUs (AMD EPYC), summing to 41 s.", "VASP, vdW-DF3-opt2 relaxation in a fixed cell for the elastic constants, 4 runs (6 atoms, 2,873 k-points): from 4.1 min (1 step) to 80 min (3 steps) on 16 vCPUs (AMD EPYC), summing to 2.4 h.", "Together these used 39 vCPU-hours."]}}